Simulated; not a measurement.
{"formula": "ZnFe2F6", "space_group": "P4_2/mnm", "property": "Bader charges", "method": {"name": "r²SCAN+U (U = 2.5 eV on Fe), with Bader's analysis of the density", "program": "our DFT code", "known_error": "In our tests on over 100 crystals, our DFT code's and VASP's mean charges of an element differed by 0.01 e in the median, and by about 0.3 e at most, in perchlorates, where our DFT code's match a calculation with all the electrons."}, "notes": ["A Bader charge is not an oxidation state: in a salt it's usually smaller, and in an alloy it also counts how the atoms share the space.", "Our own script averages the atoms' charges, and gives any maximum of the density on a bond between two like atoms of a non-metal or metalloid to those atoms.", "The remaining notes are on the crystal's structure and ground state.", "In our tests on five chlorides and bromides, the gap in r²SCAN with a U was up to 1.5 eV too narrow. We have tested no fluoride, whose gap may be several eV too narrow.", "r²SCAN+U can choose the wrong magnetic order, or give one to a crystal that really has none."], "values": {"mean_charges_e": {"Zn": 1.53, "Fe": 1.61, "F": -0.79}, "mean_basin_volumes_Å3": {"Zn": 8.7, "Fe": 9.8, "F": 13.3}}, "structure": {"cell": {"a": 4.701, "c": 9.768}, "sites": [["Zn", "2a", 0, 0, 0], ["Fe", "4e", 0, 0, 0.3336], ["F", "4f", 0.2987, 0.2987, 0], ["F", "8j", 0.3022, 0.3022, 0.3373]], "relaxed_in": "r²SCAN+U (U = 2.5 eV on Fe)", "starting_structure": "a calculated one from the Alexandria database"}, "ground_state": {"method": "r²SCAN+U", "program": "our DFT code", "energy_above_hull_meV_per_atom": 4, "magnetic_order": "antiferromagnetic"}, "run_times": {"this_property": ["Our DFT code, r²SCAN+U single point with Bader charges (18 atoms, 192 k-points, spin-polarised): 85 s on 4 vCPUs (AMD EPYC)."]}}